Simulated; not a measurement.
{"material": "amorphous Si₉₅B₅ oxynitride with 80% N", "family": "silicate glasses and oxynitrides", "design": {"base": "Si", "second": "B", "second_percent": 5, "third": null, "third_percent": 0, "fourth": null, "fourth_percent": 0, "nitrogen": 80}, "nominal_atomic_percent": {"B": 2.07, "N": 46.81, "O": 11.7, "Si": 39.41}, "method": "One cell of this glass, which learned potentials quenched from the melt and DFT then relaxed. One cell's values scatter about the glass's. Springs kept the hot anions from pairing. So fast a quench leaves more disorder than a real glass has, and the composition may really crystallise or unmix. VASP then calculated the cells in r²SCAN+rVV10 at one k-point, without spin. A cell counts as relaxed if no force is over 0.15 eV/Å. A learned potential proposes how the ions follow a strain or a field, and directions in which it slides are pinned. That can leave one cell's modulus a fifth too high. The moduli are Voigt's averages, an upper bound. Neighbours are counted within 1.32 times the cation's usual distance to its three nearest anions, and their means are over the cations. The mean bond length averages each kind of bond's median. The formation energy is from the elements' crystals and molecules, whose runs had their own cutoff and k-meshes, with no correction. The electrons' responses are plain r²SCAN's. The spectrum is of independent electrons on a finer mesh, with the empty bands raised by HSE06's shift. Tauc's line is fitted where α is 30,000 to 200,000 per cm, and no gap is given where it ends well below the cells' lowest transitions. The index is at 633 nm, from ε∞ in a finite field, with that spectrum's dispersion.", "check_against_measurements": {"summary": "Against measurements on dense films and bulk glasses of oxides and oxynitrides, this method's mean error, and its root-mean-square error in a change, were: density 1% low and 5% (45 cases); Young's modulus 18% low and 21% (29 cases); index 1% high and 3% (34 cases); dielectric constant κ 3% low and 37% (76 cases); Tauc gap 13% low and 23% (31 cases, and 1 with no value). Over amorphous materials of all sorts, they were 1% high and 2% for 50 bond lengths, and 1% high and 13% for 53 coordination numbers. No formation energy or thermal conductivity was compared.", "properties": {"density": {"bar": "met", "least_change_taken_as_resolved": "12%"}, "Young's modulus": {"bar": "missed, with an error in a change of 21% (23% among films), against a bar of 11% and 64% for predicting no change", "least_change_taken_as_resolved": "26%"}, "refractive index": {"bar": "missed, with an error in a change of 4.1% among films, against a bar of 3.5% and 19% for predicting no change", "least_change_taken_as_resolved": "7%"}, "dielectric constant κ": {"bar": "missed, with an error in a change of 37% (45% among films), against a bar of 15% and 90% for predicting no change", "least_change_taken_as_resolved": "57%"}, "Tauc gap": {"bar": "missed, with an error in a change of 23%, against a bar of 9% and 39% for predicting no change", "least_change_taken_as_resolved": "26%"}, "mean bond length": {"bar": "missed, with an error in a change of 2.7% among films, against a bar of 2% and 22% for predicting no change", "least_change_taken_as_resolved": "4%"}, "mean coordination number": {"bar": "missed, with an error in a change of 13% (15% among films), against a bar of 10% and 69% for predicting no change", "least_change_taken_as_resolved": "17%"}}}, "caution": "Some of these results are doubtful; see the notes after them.", "atoms_in_the_cell": {"B": 2, "N": 46, "O": 12, "Si": 39}, "density_g_per_cm3": 2.938, "youngs_modulus_gpa": 228.526, "mean_coordination": 3.976, "mean_bond_length_angstrom": 1.713, "formation_energy_ev_per_atom": -1.403, "static_dielectric_constant": 7.383, "refractive_index": 1.93, "tauc_gap_ev": 4.673, "bulk_modulus_gpa": 152.582, "shear_modulus_gpa": 91.383, "electronic_dielectric_constant": 3.63, "hse06_gap_between_levels_at_gamma_ev": 3.827, "failures": [], "structure_from_the_learned_potential": {"cubic_cell_side_angstrom": 10.342, "positions_angstrom": {"B": [[9.605, 7.302, 5.203], [4.238, 2.303, 3.694]], "N": [[6.455, 3.573, 8.57], [0.282, 2.004, 4.837], [1.503, 3.81, 8.554], [0.433, 6.488, 5.052], [6.696, 0.738, 9.144], [9.336, 4.316, 4.687], [6.775, 2.801, 0.945], [9.326, 3.651, 9.92], [5.868, 7.627, 5.078], [5.243, 2.524, 4.652], [7.146, 6.621, 7.912], [8.295, 10.293, 0.961], [9.762, 10.148, 2.859], [2.368, 1.681, 6.6], [0.732, 8.761, 9.805], [8.932, 6.589, 9.625], [0.865, 5.9, 0.145], [2.307, 9.083, 7.386], [7.149, 5.583, 3.507], [4.662, 7.153, 7.079], [4.369, 4.488, 1.941], [9.027, 2.745, 7.328], [4.539, 1.736, 2.389], [2.028, 6.794, 8.219], [1.963, 0.025, 4.361], [6.626, 1.582, 6.6], [7.126, 9.225, 6.918], [4.29, 5.149, 4.815], [5.452, 9.845, 0.967], [8.235, 1.89, 4.727], [9.436, 7.578, 1.737], [9.733, 8.074, 7.567], [7.268, 8.129, 2.679], [9.87, 5.188, 7.436], [2.9, 2.869, 3.914], [4.079, 3.771, 7.197], [6.395, 0.101, 3.812], [9.315, 2.501, 2.176], [4.416, 9.189, 3.218], [6.769, 4.3, 6.011], [8.633, 5.106, 1.492], [3.048, 7.554, 4.822], [4.61, 2.665, 10.003], [3.773, 5.226, 9.618], [8.435, 6.667, 5.797], [9.619, 8.741, 5.019]], "O": [[7.035, 8.459, 9.821], [2.367, 0.657, 9.12], [2.143, 5.534, 3.176], [4.069, 7.24, 1.268], [9.546, 0.291, 6.807], [1.418, 8.284, 3.281], [6.16, 6.056, 0.234], [4.127, 8.418, 9.35], [4.561, 0.096, 7.456], [0.621, 0.902, 0.672], [2.769, 9.597, 0.981], [1.576, 4.191, 5.937]], "Si": [[0.428, 9.552, 4.018], [4.688, 3.93, 8.799], [6.624, 1.455, 4.865], [0.136, 4.959, 5.8], [4.571, 5.788, 0.72], [9.618, 0.91, 1.584], [7.303, 3.119, 7.154], [9.375, 1.689, 6.019], [2.916, 0.336, 7.603], [1.945, 1.718, 4.893], [6.357, 7.638, 6.755], [2.959, 9.025, 3.967], [1.73, 6.807, 4.072], [6.905, 9.946, 0.061], [2.028, 5.409, 9.249], [2.39, 3.359, 7.124], [6.103, 8.696, 3.815], [8.339, 3.465, 1.123], [0.993, 8.215, 8.137], [9.401, 2.799, 3.879], [10.286, 7.459, 0.248], [4.416, 6.775, 5.397], [8.886, 9.185, 6.574], [5.099, 3.929, 5.725], [1.617, 10.177, 10.31], [3.415, 7.811, 7.991], [4.127, 8.76, 0.597], [9.622, 5.223, 0.134], [7.827, 5.222, 4.94], [5.007, 2.991, 1.308], [8.021, 6.461, 2.42], [3.393, 4.518, 3.448], [7.184, 6.884, 9.579], [8.861, 6.551, 7.602], [6.291, 2.305, 9.698], [8.62, 9.039, 2.144], [6.215, 0.266, 7.546], [10.03, 3.716, 8.358], [5.206, 0.206, 2.507]]}}, "structure_relaxed_by_dft": {"cubic_cell_side_angstrom": 10.335, "positions_angstrom": {"B": [[9.6, 7.306, 5.204], [4.242, 2.304, 3.692]], "N": [[6.446, 3.567, 8.561], [0.287, 1.985, 4.833], [1.503, 3.806, 8.552], [0.433, 6.49, 5.062], [6.706, 0.744, 9.134], [9.331, 4.316, 4.683], [6.763, 2.797, 0.953], [9.308, 3.654, 9.917], [5.86, 7.638, 5.069], [5.244, 2.526, 4.648], [7.143, 6.607, 7.912], [8.283, 10.283, 0.967], [9.767, 10.143, 2.853], [2.377, 1.677, 6.597], [0.726, 8.757, 9.788], [8.925, 6.596, 9.639], [0.861, 5.898, 0.14], [2.317, 9.065, 7.37], [7.125, 5.574, 3.499], [4.67, 7.144, 7.074], [4.363, 4.492, 1.935], [9.025, 2.735, 7.328], [4.535, 1.739, 2.389], [2.031, 6.781, 8.213], [1.975, 0.029, 4.348], [6.628, 1.578, 6.596], [7.127, 9.222, 6.917], [4.284, 5.151, 4.81], [5.441, 9.84, 0.957], [8.241, 1.882, 4.73], [9.444, 7.579, 1.75], [9.733, 8.061, 7.553], [7.271, 8.124, 2.682], [9.859, 5.177, 7.433], [2.905, 2.87, 3.908], [4.074, 3.778, 7.186], [6.39, 0.105, 3.812], [9.307, 2.504, 2.178], [4.415, 9.186, 3.208], [6.771, 4.292, 6.003], [8.61, 5.106, 1.496], [3.05, 7.546, 4.802], [4.602, 2.668, 9.994], [3.774, 5.224, 9.613], [8.422, 6.67, 5.793], [9.604, 8.742, 5.015]], "O": [[7.009, 8.455, 9.803], [2.354, 0.652, 9.102], [2.126, 5.527, 3.171], [4.049, 7.235, 1.274], [9.565, 0.286, 6.821], [1.41, 8.28, 3.279], [6.153, 6.051, 0.236], [4.123, 8.403, 9.345], [4.563, 0.092, 7.46], [0.608, 0.904, 0.66], [2.757, 9.595, 0.982], [1.565, 4.174, 5.939]], "Si": [[0.429, 9.562, 4.026], [4.685, 3.93, 8.789], [6.626, 1.459, 4.859], [0.133, 4.959, 5.797], [4.565, 5.786, 0.722], [9.603, 0.913, 1.586], [7.303, 3.113, 7.15], [9.379, 1.678, 6.025], [2.917, 0.328, 7.591], [1.954, 1.72, 4.884], [6.375, 7.625, 6.738], [2.955, 9.012, 3.945], [1.721, 6.801, 4.076], [6.898, 9.941, 0.055], [2.027, 5.401, 9.25], [2.389, 3.353, 7.127], [6.1, 8.692, 3.803], [8.327, 3.469, 1.133], [0.999, 8.204, 8.118], [9.401, 2.797, 3.881], [10.28, 7.462, 0.256], [4.416, 6.776, 5.392], [8.881, 9.181, 6.576], [5.095, 3.929, 5.717], [1.606, 10.168, 10.297], [3.421, 7.788, 7.985], [4.121, 8.756, 0.598], [9.612, 5.222, 0.146], [7.813, 5.217, 4.924], [4.99, 2.988, 1.308], [8.02, 6.461, 2.43], [3.39, 4.523, 3.443], [7.178, 6.88, 9.574], [8.855, 6.543, 7.597], [6.286, 2.306, 9.694], [8.623, 9.033, 2.151], [6.215, 0.264, 7.541], [10.024, 3.707, 8.358], [5.202, 0.213, 2.496]]}}, "notes_on_the_results": {"known_limit": "Over the 6 cells of amorphous Si₉₅B₅ oxynitride with 80% N, 2 of the 12 B atoms have only two neighbours. The learned potential's fast quench often leaves such atoms, so boron's coordination here, and the properties that depend on it, needn't be a real glass's."}, "run_times": ["melt and quench on the learned potential PET-MAD-S 1.6 (with VASP's single points, to correct its pressure), 6 runs (99 to 101 atoms): 3,692 to 7,704 s each on 4 vCPUs (Intel Xeon).", "r²SCAN+rVV10 relaxation in VASP, 6 runs (99 to 101 atoms): 167 to 698 s each on 16 vCPUs (AMD EPYC, Intel Xeon).", "r²SCAN response to a field in VASP, 4 runs (99 to 101 atoms): 848 to 952 s each on 16 vCPUs (AMD EPYC).", "r²SCAN+rVV10 force constants in VASP, 4 runs (99 to 101 atoms): 463 to 777 s each on 16 vCPUs (AMD EPYC, Intel Xeon).", "r²SCAN+rVV10 elastic constants in VASP, 6 runs (99 to 101 atoms): 443 to 1,019 s each on 16 vCPUs (AMD EPYC, Intel Xeon).", "HSE06 levels in VASP, 4 runs (99 to 101 atoms): 110 to 166 s each on 16 vCPUs (AMD EPYC).", "r²SCAN optical spectrum in VASP, 4 runs (99 to 101 atoms): 214 to 507 s each on 16 vCPUs (AMD EPYC, Intel Xeon)."]}